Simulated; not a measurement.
{"formula": "SrLaScO4", "space_group": "Cmc2_1", "property": "Raman spectrum", "method": {"name": "harmonic modes at Γ, from force constants, Born charges and Raman tensors by perturbation theory in r²SCAN, with Placzek's formula for a powder's areas at 532 nm and 300 K, off resonance", "program": "The DFT code, with our own scripts for the modes, their symmetries and their areas", "known_error": "In our tests on 40 insulators, half of 110 measured Raman lines were met within 1.4%, and nine in ten within 7%; none of those crystals had an imaginary mode at Γ."}, "notes": ["Strongest means of largest area. Widths aren't calculated, and a narrow line may stand taller.", "A mode whose frequency is imaginary or zero has no Raman strength.", "Only a few kinds of bond are examined in naming a mode's motion, so it may also stretch others.", "Polar modes are given at their transverse frequencies, with only the Raman area that is scattered within about 15 cm⁻¹ of those. Their longitudinal and oblique waves scatter at other frequencies, and are left out of the lines, the total and the shares.", "A negative frequency is an imaginary one.", "Stability away from Γ wasn't calculated.", "The remaining notes are on the crystal's structure and ground state.", "The gap in r²SCAN is typically 20 to 30% too narrow, by our tests."], "caution": "Some of these results are doubtful; see the notes after them.", "values": {"lines_allowed_by_symmetry": 39, "strongest_line_cm-1": null, "strongest_line_percent_of_area": null, "strongest_line_efficiency_1e-9_per_cm_per_sr": null, "total_efficiency_1e-9_per_cm_per_sr": null, "lines": [{"frequency_cm-1": -117, "symmetry": "B1", "area_percent_of_strongest": null, "kinetic_energy_and_motion": "O 74%, La 23%"}, {"frequency_cm-1": -85, "symmetry": "A2", "area_percent_of_strongest": null, "kinetic_energy_and_motion": "La 61%, O 39%"}, {"frequency_cm-1": 68, "symmetry": "A2", "area_percent_of_strongest": null, "kinetic_energy_and_motion": "O 53%, Sr 45%"}, {"frequency_cm-1": 104, "symmetry": "B1", "area_percent_of_strongest": null, "kinetic_energy_and_motion": "Sr 56%, O 36%"}, {"frequency_cm-1": 110, "symmetry": "A1", "area_percent_of_strongest": null, "kinetic_energy_and_motion": "La 60%, Sr 25%"}, {"frequency_cm-1": 119, "symmetry": "A2", "area_percent_of_strongest": null, "kinetic_energy_and_motion": "O 52%, Sr 47%"}, {"frequency_cm-1": 125, "symmetry": "A1", "area_percent_of_strongest": null, "kinetic_energy_and_motion": "Sr 55%, La 35%"}, {"frequency_cm-1": 126, "symmetry": "B2", "area_percent_of_strongest": null, "kinetic_energy_and_motion": "La 69%, Sr 30%"}, {"frequency_cm-1": 143, "symmetry": "B2", "area_percent_of_strongest": null, "kinetic_energy_and_motion": "Sr 66%, La 25%"}, {"frequency_cm-1": 154, "symmetry": "B2", "area_percent_of_strongest": null, "kinetic_energy_and_motion": "La 56%, Sr 23%"}, {"frequency_cm-1": 158, "symmetry": "A2", "area_percent_of_strongest": null, "kinetic_energy_and_motion": "O 65%, La 27%"}, {"frequency_cm-1": 175, "symmetry": "B1", "area_percent_of_strongest": null, "kinetic_energy_and_motion": "O 69%, La 23%"}, {"frequency_cm-1": 177, "symmetry": "A1", "area_percent_of_strongest": null, "kinetic_energy_and_motion": "Sr 48%, O 35%"}, {"frequency_cm-1": 193, "symmetry": "A1", "area_percent_of_strongest": null, "kinetic_energy_and_motion": "O 49%, La 26%, Sc 16%"}, {"frequency_cm-1": 193, "symmetry": "B2", "area_percent_of_strongest": null, "kinetic_energy_and_motion": "Sr 47%, O 38%"}, {"frequency_cm-1": 206, "symmetry": "A2", "area_percent_of_strongest": null, "kinetic_energy_and_motion": "O 91%"}, {"frequency_cm-1": 219, "symmetry": "B1", "area_percent_of_strongest": null, "kinetic_energy_and_motion": "O 79%"}, {"frequency_cm-1": 233, "symmetry": "A1", "area_percent_of_strongest": null, "kinetic_energy_and_motion": "O 39%, La 27%, Sr 22%"}, {"frequency_cm-1": 255, "symmetry": "A1", "area_percent_of_strongest": null, "kinetic_energy_and_motion": "Sc 73%"}, {"frequency_cm-1": 258, "symmetry": "A2", "area_percent_of_strongest": null, "kinetic_energy_and_motion": "O 95%"}, {"frequency_cm-1": 266, "symmetry": "B2", "area_percent_of_strongest": null, "kinetic_energy_and_motion": "O 53%, Sc 42%; stretches Sc–O"}, {"frequency_cm-1": 278, "symmetry": "A1", "area_percent_of_strongest": null, "kinetic_energy_and_motion": "O 94%"}, {"frequency_cm-1": 303, "symmetry": "B1", "area_percent_of_strongest": null, "kinetic_energy_and_motion": "Sc 59%, O 39%"}, {"frequency_cm-1": 308, "symmetry": "A1", "area_percent_of_strongest": null, "kinetic_energy_and_motion": "O 55%, Sc 42%"}, {"frequency_cm-1": 319, "symmetry": "B2", "area_percent_of_strongest": null, "kinetic_energy_and_motion": "O 83%, Sc 16%"}, {"frequency_cm-1": 322, "symmetry": "B2", "area_percent_of_strongest": null, "kinetic_energy_and_motion": "O 90%"}, {"frequency_cm-1": 342, "symmetry": "B1", "area_percent_of_strongest": null, "kinetic_energy_and_motion": "O 95%"}, {"frequency_cm-1": 351, "symmetry": "A1", "area_percent_of_strongest": null, "kinetic_energy_and_motion": "O 91%"}, {"frequency_cm-1": 391, "symmetry": "A1", "area_percent_of_strongest": null, "kinetic_energy_and_motion": "O 99%; stretches Sc–O"}, {"frequency_cm-1": 420, "symmetry": "A2", "area_percent_of_strongest": null, "kinetic_energy_and_motion": "Sc 89%"}, {"frequency_cm-1": 422, "symmetry": "B2", "area_percent_of_strongest": null, "kinetic_energy_and_motion": "O 85%"}, {"frequency_cm-1": 433, "symmetry": "B2", "area_percent_of_strongest": null, "kinetic_energy_and_motion": "Sc 73%, O 23%"}, {"frequency_cm-1": 494, "symmetry": "B2", "area_percent_of_strongest": null, "kinetic_energy_and_motion": "O 98%; stretches Sc–O"}, {"frequency_cm-1": 507, "symmetry": "B2", "area_percent_of_strongest": null, "kinetic_energy_and_motion": "O 94%"}, {"frequency_cm-1": 535, "symmetry": "A1", "area_percent_of_strongest": null, "kinetic_energy_and_motion": "O 94%; stretches Sc–O"}, {"frequency_cm-1": 550, "symmetry": "B1", "area_percent_of_strongest": null, "kinetic_energy_and_motion": "O 89%; stretches Sc–O"}, {"frequency_cm-1": 556, "symmetry": "A2", "area_percent_of_strongest": null, "kinetic_energy_and_motion": "O 100%; stretches Sc–O"}, {"frequency_cm-1": 571, "symmetry": "A1", "area_percent_of_strongest": null, "kinetic_energy_and_motion": "O 92%; stretches Sc–O"}, {"frequency_cm-1": 739, "symmetry": "B2", "area_percent_of_strongest": null, "kinetic_energy_and_motion": "O 100%; stretches Sc–O"}], "optical_modes_by_where_symmetry_allows_them": {"Raman": "8A2", "Raman and infrared": "12A1 + 7B1 + 12B2"}, "mean_electronic_permittivity": 4.21}, "structure": {"cell": {"a": 5.686, "b": 12.434, "c": 5.841}, "sites": [["Sr", "4a", 0, 0.1052, 0], ["La", "4a", 0, 0.3916, 0.0285], ["Sc", "4a", 0, 0.2463, 0.5162], ["O", "4a", 0, 0.0832, 0.5735], ["O", "4a", 0, 0.4274, 0.4333], ["O", "8b", 0.2462, 0.2704, 0.7685]], "relaxed_in": "r²SCAN", "starting_structure": "a calculated one from the Materials Project"}, "ground_state": {"method": "r²SCAN", "program": "dft", "energy_above_hull_meV_per_atom": 33, "magnetic_order": "none"}, "notes_on_the_results": {"notes": ["By the unsettled areas, the line of largest area above 50 cm⁻¹, at 391 cm⁻¹ and of symmetry A1, has an efficiency of 56.0 × 10⁻⁹ per cm and steradian, and 14% of the area of all the transverse lines above 50 cm⁻¹. Together, they have 395 × 10⁻⁹ per cm and steradian.", "The line at 68 cm⁻¹ is 99% as strong as the strongest, so a small error could make them change places.", "No strongest line or area counts as a value, since the structure is unstable as calculated.", "In the vibration at 391 cm⁻¹, with the largest move of an atom taken as 0.1 Å, the first-order changes of length include −0.03 to +0.09 Å for Sc–O (2.05 to 2.30 Å long, and changing most at 2.30), −0.10 to +0.03 Å for La–O (2.32 to 2.56 Å long, and changing most at 2.32) and −0.01 to +0.03 Å for Sr–O (2.38 to 2.83 Å long, and changing most at 2.38).", "For the three strongest lines by the unsettled areas, the sites with at least 15% of the kinetic energy are: O2 (80%) in the A1 line at 391 cm⁻¹; Sr (45%) and O3 (41%) in the A2 line at 68 cm⁻¹; La (27%), Sr (22%) and O1 (16%) in the A1 line at 233 cm⁻¹. An element's sites are numbered in the structure's order.", "An imaginary frequency means that in r²SCAN the crystal would distort along that vibration. Moving the atoms along the vibration at 117i cm⁻¹ would lower the space group to Cc."]}, "run_times": {"this_property": ["r²SCAN DFPT Γ-point phonons, permittivity and Born charges with their ground state (14 atoms, 48 k-points, further k-points of its own for the field's response): 39 s on 16 vCPUs (Intel Xeon).", "r²SCAN DFPT Raman tensors and χ⁽²⁾ with their ground state (14 atoms, 3×3×3 k-mesh, 4×4×4 k-mesh for the density and further k-points of its own for the field's response): 97 s on 16 vCPUs (Intel Xeon).", "Together these used 36 vCPU-minutes."]}}